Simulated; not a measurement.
{"formula": "Ba2Nb5O9", "space_group": "P4/mmm", "property": "core-level shift in X-ray photoemission", "of": {"line": "O 1s", "reference": "IrO₂, in space group 136"}, "method": {"name": "r²SCAN without spin–orbit coupling, with a core electron lifted to the Fermi level on one atom in a supercell of 64 atoms, and the valence electrons relaxed (ΔSCF). Our own script subtracts the reference crystal's result", "program": "VASP 6.6.1", "known_error": "In our tests on 43 lines of metals it missed the measured shifts by 0.3 eV on average, and Pd's and Pt's in intermetallics were about 0.6 too high."}, "notes": ["The sites of O are numbered as the structure lists them, and a value without a site is the mean over its atoms.", "A positive shift is a higher binding energy than the reference's. The initial-state part is from the level's depth in the ground state, and the screening part is positive where the hole is screened less well than in the reference. Satellites, vibrations and surfaces are left out.", "The level's depth is from the crystal's own cell, and the screening part from two runs of the supercell with the same settings, with the hole and without. There the hole's atom is a species of its own, and the others may have softer PAW files.", "The reference was calculated at its measured structure."], "structure": {"cell": {"a": 4.179, "c": 12.246}, "sites": [["Ba", "2g", 0, 0, 0.1681], ["Nb", "1c", 0.5, 0.5, 0], ["Nb", "2e", 0, 0.5, 0.5], ["Nb", "2h", 0.5, 0.5, 0.337], ["O", "1b", 0, 0, 0.5], ["O", "2f", 0, 0.5, 0], ["O", "2h", 0.5, 0.5, 0.1606], ["O", "4i", 0, 0.5, 0.3273]], "relaxed_in": "r²SCAN", "starting_structure": "a measured one from the Crystallography Open Database"}, "values": {"binding_energy_from_the_fermi_level_eV": 530.87, "binding_energy_shift_eV": 0.87, "initial_state_part_eV": 0.21, "screening_part_eV": 0.67, "binding_energy_from_the_fermi_level_by_site_eV": {"O1": 531.74, "O2": 530.48, "O3": 530.52, "O4": 531.03}, "binding_energy_shift_by_site_eV": {"O1": 1.74, "O2": 0.48, "O3": 0.52, "O4": 1.03}, "initial_state_part_by_site_eV": {"O1": 0.92, "O2": -0.07, "O3": -0.12, "O4": 0.33}, "screening_part_by_site_eV": {"O1": 0.82, "O2": 0.55, "O3": 0.64, "O4": 0.7}, "counted_from": "the Fermi level", "reference_counted_from": "the Fermi level"}, "ground_state": {"method": "r²SCAN", "program": "our DFT code", "energy_above_hull_meV_per_atom": 0, "magnetic_order": "none"}, "run_times": {"this_property": ["VASP, r²SCAN ground state with its core levels, 2 runs: 61 s (6 atoms, 1,408 k-points) and 2.1 min (16 atoms, 392 k-points) on 16 vCPUs (AMD EPYC).", "VASP, r²SCAN ΔSCF core-level binding energy from a ground state and a core-hole run, 5 runs: from 8.5 min to 15 min (both of those: 64 atoms, 36 k-points) on 16 vCPUs, summing to 62 min.", "Together these used 17 vCPU-hours.", "Its runs, timed or not, include those on its reference."]}}